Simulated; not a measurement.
{"formula": "Rb2PbNpS4", "space_group": "P2/m", "property": "relaxed structure and formation energy", "method": {"name": "r²SCAN+rVV10", "program": "dft", "known_error": "On compounds of Pa to Cm in our tests, with or without rVV10, it missed over 50 measured formation enthalpies by 0.07 to 0.08 eV per atom and 147 volumes by 2.2% on average."}, "notes": ["A learned potential took the relaxation's first steps, and DFT finished it. No distortion of lower symmetry was looked for, except any that an order of spins or orbitals brings, so the crystal may be unstable against one.", "The values with spin–orbit coupling rest on a further run, with no atom moved and the spins started along c. All the others leave it out. With Pa to Cm we haven't tested the coupling's effect on the formation energy against measurement, and it can differ much between functionals and between programs.", "The hull is built from a list of measured and predicted phases of these elements, in the same method. Most of those were relaxed by a learned potential and then loosely by DFT, which in a few left the potential's cell as it was.", "In our tests the cohesive energies of Th to Cm missed by up to 1 eV per atom.", "Without spin–orbit coupling, which lowers free atoms of Tl, Pb, Bi and Po, the cohesive energy is too high.", "A label such as Rb1 counts that element's sites, in the structure's order.", "The formation energy is relative to bcc Rb, fcc Pb, α-Np and orthorhombic S₈.", "Our list of phases has no other structure of this formula, so none was compared.", "A partly filled 5f shell has several states in r²SCAN, and a calculation can end in one that is up to 0.1 eV per atom above the lowest, with another gap and another ranking of the magnetic orders.", "The moments on neptunium are the spins alone, without the orbital moment, which opposes the spin and is usually as large or larger. The real moments on neptunium, and their order, may be quite different, or they may vanish.", "Neptunium has no stable isotope, so this crystal is radioactive.", "r²SCAN+rVV10 can choose the wrong magnetic order, or give one to a crystal that really has none."], "values": {"formation_energy_eV_per_atom": -1.485, "energy_above_hull_meV_per_atom": 0, "cohesive_energy_eV_per_atom": 4.23, "band_gap_eV": 1.01, "gap_is_direct": false, "least_direct_gap_eV": 1.06, "density_g_per_cm3": 5.36, "volume_Å3_per_atom": 28.77, "magnetic_order": "antiferromagnetic", "kind_of_order_is_decided_in_this_method": true, "net_moment_μB_per_formula_unit": 0.0, "formation_energy_with_spin_orbit_eV_per_atom": -1.448, "band_gap_with_spin_orbit_eV": 0.96, "dimensions_of_bonding": 3, "is_polar": false, "nearest_neighbours_Å": {"Np–S": 2.67, "Pb–S": 2.95, "Rb–S": 3.23}, "neighbours": {"Rb1": "6 S (4 at 3.40 and 2 at 3.47 Å) [RbS₆ octahedron, angles 75 to 105°]", "Rb2": "6 S (2 at 3.23 and 4 at 3.25 Å) [RbS₆ octahedron, angles 74 to 106°]", "Pb": "6 S (4 at 2.95 and 2 at 2.96 Å) [PbS₆ octahedron, angles 80 to 100°]", "Np": "6 S (2 at 2.67 and 4 at 2.77 Å) [NpS₆ octahedron, angles 83 to 97°]", "S1": "1 Np at 2.67 Å, 2 Pb at 2.95 Å and 3 Rb (2 at 3.25 and 1 at 3.47 Å)", "S2": "2 Np at 2.77 Å, 1 Pb at 2.96 Å and 3 Rb (1 at 3.23 and 2 at 3.40 Å)"}, "lowest_mixture_of_other_formulas": [{"formula": "Rb2NpS3", "space_group": "C2/m", "share_of_atoms": 0.75, "formation_energy_eV_per_atom": -1.73, "structure_is_from": "Alexandria"}, {"formula": "PbS", "space_group": "Fm-3m", "share_of_atoms": 0.25, "formation_energy_eV_per_atom": -0.671, "structure_is_from": "the Materials Project"}], "energy_above_that_mixture_meV_per_atom": -19}, "structure": {"cell": {"a": 7.336, "b": 4.165, "c": 7.888, "beta": 107.23}, "sites": [["Rb", "1a", 0, 0, 0], ["Rb", "1e", 0.5, 0.5, 0], ["Pb", "1f", 0, 0.5, 0.5], ["Np", "1g", 0.5, 0, 0.5], ["S", "2m", 0.2625, 0, 0.6989], ["S", "2n", 0.2879, 0.5, 0.3055]], "relaxed_in": "r²SCAN+rVV10", "before_relaxation": {"source": "a calculated one from the Alexandria database", "space_group": "P2/m", "cell": {"a": 7.401, "b": 4.203, "c": 7.967, "beta": 107.34}, "sites": [["Rb", "1a", 0, 0, 0], ["Rb", "1e", 0.5, 0.5, 0], ["Pb", "1f", 0, 0.5, 0.5], ["Np", "1g", 0.5, 0, 0.5], ["S", "2m", 0.2633, 0, 0.6965], ["S", "2n", 0.2916, 0.5, 0.3093]]}}, "notes_on_the_results": {"notes": ["Through its 6 S, Pb shares edges with 2 Pb and 4 Np. Through its 6 S, Np shares edges with 4 Pb and 2 Np. That count leaves out Rb.", "Its gap is called direct or indirect in the zone of the magnetic cell, which is twice as large as the crystal's primitive cell and folds its bands. r²SCAN puts the filled 5f levels of neptunium too high and the empty ones too low, so the real gap may be much wider than r²SCAN's.", "Spin–orbit coupling changes the gap by at most a third, and on average narrows the direct gaps by under a third of the least one, so the bands are taken not to be inverted by it."]}, "run_times": {"relaxation_and_ground_state": ["The learned potential PET-OMat, first guess at the structure, which DFT may not use (8 atoms): 8 s on 4 vCPUs (AMD EPYC).", "r²SCAN+rVV10 single point, 8 runs (8 atoms): from 17 s (54 k-points, light settings) to 51 s (48 k-points, spin-polarised) on 4 vCPUs (AMD EPYC), summing to 5.0 min.", "r²SCAN+rVV10 single point, 11 runs (spin-polarised): from 18 s (16 atoms, 24 k-points, light settings) to 76 s (32 atoms, 16 k-points, light settings) on 16 vCPUs (AMD EPYC), summing to 6.1 min.", "r²SCAN+rVV10 relaxation (8 atoms, 80 k-points, spin-polarised, 5 steps): 70 s on 16 vCPUs (AMD EPYC).", "r²SCAN+rVV10 single point with band energies, 3 runs (16 atoms, spin-polarised): from 36 s (16 k-points, bands at 13 k-points) to 68 s (84 k-points, bands at 47 k-points) on 16 vCPUs (AMD EPYC), summing to 2.8 min.", "r²SCAN+rVV10+SOC single point with band energies, 2 runs (16 atoms, 16 k-points): 2.5 min (bands at 13 k-points) and 12 min (with a search for the band edges over many further k-points) on 16 vCPUs (AMD EPYC).", "Together these used 6.9 vCPU-hours."]}}